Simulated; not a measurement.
{"formula": "BaLaAgSe2S", "space_group": "Cmcm", "property": "point defect", "of": {"defect": "Se vacancy"}, "method": {"name": "HSE06 supercell at one k-point, with the atoms held where r²SCAN+rVV10 left them after a search in PBEsol, and corrected for its size", "program": "VASP 6.6.1, with our DFT code for the band gap and the permittivities, and pydefect 0.10.1 for the correction", "known_error": "Seven anion vacancies' levels were 0.5 eV from measured ones on average."}, "notes": ["Charges from +2 to 0 were calculated, in a supercell of 48 atoms whose images lie 9.6 Å apart. There, at one mean-value k-point, away from Γ, VASP relaxed six defect structures with PBEsol, and then, with r²SCAN+rVV10, the best at each charge that the defect held. A relaxation stops, often at its first step in the second functional, once it is predicted to gain under 4 meV more in the first or 8 meV in the second, and that gain is counted. One that runs out of steps may have up to 50 meV left. The size correction (after Kumagai and Oba) uses a static permittivity of 12.4 to 15.5 by axis.", "The remaining notes are on the crystal's structure and ground state.", "r²SCAN+rVV10 puts Cu's and Ag's filled d levels too high, so such a compound's gap is typically 0.6 to 1.1 eV too narrow, and can close."], "caution": "Some of these results are doubtful; see the notes after them.", "structure": {"cell": {"a": 4.343, "b": 14.02, "c": 10.804}, "sites": [["Ag", "4c", 0, 0.4732, 0.25], ["Ba", "4c", 0, 0.7399, 0.25], ["La", "4a", 0, 0, 0], ["Se", "8f", 0, 0.3567, 0.0588], ["S", "4c", 0, 0.0755, 0.25]], "relaxed_in": "r²SCAN+rVV10", "starting_structure": "a calculated one from the Open Quantum Materials Database"}, "values": {"host_band_gap_eV": 2.31, "stable_charges": [2, 1, 0], "further_charges_may_be_stable": true, "transition_levels": [{"charges": "+2/+1", "above_valence_band_eV": 1.22, "below_conduction_band_eV": 1.09}, {"charges": "+1/0", "above_valence_band_eV": 1.6, "below_conduction_band_eV": 0.71}]}, "ground_state": {"method": "r²SCAN+rVV10", "program": "our DFT code", "energy_above_hull_meV_per_atom": 0, "magnetic_order": "none"}, "notes_on_the_results": {"notes": ["VASP then ran HSE06 on three of the defect's structures and on the perfect cell, with the atoms held. Those are the states that were stable in r²SCAN or might become so, and the hybrid hasn't tested any other charge. The valence-band top is the perfect cell's highest level, moved by r²SCAN's step from its k-point to the true top, and the gap of 2.3 eV is HSE06's by our DFT code.", "As the Fermi level rises through the gap, the defect's charge goes from +2 to +1, then 0. (+2/+1) lies 1.22 eV above the valence-band top and 1.09 eV below the conduction-band bottom. (+1/0) lies 1.60 eV above the valence-band top and 0.71 eV below the conduction-band bottom. No negative state was found to be stable in the gap.", "Counting from the valence-band top, the study from r²SCAN+rVV10's energies, in the same gap, has (+2/+1) at 1.05 eV; (+1/0) at 1.45 eV.", "At a charge of +2, its nearest Ag (at first 2.63 Å away) moves about 0.3 Å outwards, and its 2 nearest La (at first 3.03 Å away) move about 0.25 Å outwards. At a charge of +1, with one unpaired electron and 50% of the atoms' spin on one Ag and one La, its nearest Ag (at first 2.63 Å away) moves about 0.3 Å inwards, and its 2 nearest La (at first 3.03 Å away) move about 0.1 Å outwards. At a charge of 0, its nearest Ag (at first 2.63 Å away) moves about 0.85 Å inwards, and its 2 nearest La (at first 3.03 Å away) move about 0.05 Å outwards.", "Much of the conduction-band bottom lies on La, whose 4f levels r²SCAN+rVV10 misplaces, so the defect's levels are less sure than usual. No run was made at a negative charge, since the search stops where PBEsol shows no level of the defect's own for more electrons, so such a state isn't ruled out."]}, "run_times": {"this_property": ["Our DFT code, r²SCAN single point, 2 runs (12 atoms): 12 s (48 k-points) and 18 s (144 k-points) on 4 vCPUs (AMD EPYC).", "Our DFT code, r²SCAN single point with band energies (12 atoms, 48 k-points, bands at 52 k-points): 10 s on 16 vCPUs (AMD EPYC).", "Our DFT code, r²SCAN single point with band energies, 2 runs (12 atoms, 48 k-points): 13 s (bands at 16 k-points) and 14 s (bands at 8 k-points) on 4 vCPUs (AMD EPYC).", "Our DFT code, HSE06 single point with band energies (12 atoms, 48 k-points, bands at 2 k-points): 4.6 min on 16 vCPUs (Intel Xeon).", "Our DFT code, r²SCAN single point with band energies (12 atoms, 81 k-points, bands at 4 k-points): 21 s on 4 vCPUs (Intel Xeon).", "Our DFT code, r²SCAN DFPT Γ-point phonons, permittivity and Born charges with their ground state (12 atoms, 48 k-points, further k-points of its own for the field's response): 55 s on 16 vCPUs (AMD EPYC).", "pydefect, finite-size charge corrections, 8 runs: 2 to 3 s each on 4 vCPUs, summing to 17 s.", "Its runs, timed or not, include those on the perfect crystal, and the semilocal search for the defect's structures."]}}